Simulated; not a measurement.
{"formula": "Lu15ScO24", "space_group": "C2", "property": "band gap under pressure", "method": {"name": "r²SCAN, from cells of slightly less and more volume with the shape and atoms relaxed, at 0 K", "program": "dft", "known_error": "In our tests of r²SCAN on nine mostly stiff crystals without moments, the gap's dE/d ln V was on average 1.0 eV from the measured one and its dE/dP 7 meV per GPa, though a soft crystal's error per GPa can be many times that."}, "notes": ["The remaining notes are on the crystal's structure and ground state.", "The gap in r²SCAN is typically 20 to 30% too narrow, by our tests."], "structure": {"cell": {"a": 14.585, "b": 10.322, "c": 10.327, "beta": 134.9}, "sites": [["Lu", "2a", 0, -0.0006, 0], ["Lu", "2a", 0, 0.5, 0], ["Lu", "2b", 0, 0.0658, 0.5], ["Lu", "4c", 0.0004, 0.7814, 0.7491], ["Lu", "4c", 0.0014, 0.2846, 0.75], ["Lu", "4c", 0.2157, 0.5337, 0.4672], ["Lu", "4c", 0.2178, 0.0324, 0.9685], ["Lu", "4c", 0.2488, 0.2844, 0.7155], ["Lu", "4c", 0.249, 0.7815, 0.781], ["Sc", "2b", 0, 0.5666, 0.5], ["O", "4c", 0.0938, 0.4173, 0.4893], ["O", "4c", 0.0978, 0.1533, 0.9892], ["O", "4c", 0.0979, 0.6531, 0.2063], ["O", "4c", 0.0978, 0.9123, 0.706], ["O", "4c", 0.1269, 0.6364, 0.7748], ["O", "4c", 0.1298, 0.1429, 0.4767], ["O", "4c", 0.1302, 0.4245, 0.9788], ["O", "4c", 0.1303, 0.9246, 0.2834], ["O", "4c", 0.1376, 0.6837, 0.5202], ["O", "4c", 0.1416, 0.8794, 0.0211], ["O", "4c", 0.1427, 0.1847, 0.7629], ["O", "4c", 0.1426, 0.3797, 0.2645]], "relaxed_in": "r²SCAN", "starting_structure": "a guess, made by putting other elements into another crystal's structure, and relaxing or resizing it with learned potentials"}, "values": {"gap_slope_with_pressure_meV_per_GPa": 14.6, "gap_slope_with_log_volume_eV": -2.4, "least_direct_gap_slope_with_log_volume_eV": -2.4, "hydrostatic_bulk_modulus_GPa": 165}, "ground_state": {"method": "r²SCAN", "program": "dft", "energy_above_hull_meV_per_atom": 4, "band_gap_eV": 4.16, "magnetic_order": "none"}, "notes_on_the_results": {"notes": ["With 2% less and more volume (steps of 0.02 in ln V), and the shape and atoms relaxed, the pressure changes by +3.43 and −3.15 GPa, which is a bulk modulus of 165 GPa. Each 1% of volume changes a by 0.34%, b by 0.33% and c by 0.33%, and the angles too.", "The r²SCAN gap changes by +47 meV when squeezed and by −49 meV when stretched, so dE/d ln V is −2.40 eV and dE/dP is 14.6 meV per GPa.", "The gap stays direct, so the least direct gap has nearly the same slope."]}, "run_times": {"this_property": ["r²SCAN relaxation in a fixed cell, 7 runs (40 atoms, 72 k-points): from 61 s (1 step) to 2.0 min (4 steps) on 16 vCPUs, summing to 11 min.", "r²SCAN single point with band energies, 3 runs (40 atoms, 24 k-points, bands at 14 k-points): 21 to 26 s each on 16 vCPUs, summing to 69 s.", "Together these used 3.2 vCPU-hours."]}}